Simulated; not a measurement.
{"formula": "YBiNi2O6", "space_group": "R3", "property": "dielectric response", "method": {"name": "r²SCAN+U (U = 2.4 eV on Ni) finite displacements for the vibrations and the Born charges, by forces and Berry phases, and HSE06 perturbation theory for the electronic permittivity, at 0 K, in its magnetic order", "program": "dft", "known_error": "In our tests of this method on magnetic insulators in which HSE06 gave a value, most of them with a U, the electronic permittivity was typically 5% from the measured one (12 crystals, whose mean errors reached 10%), and the static one typically 7% (15, many measured at room temperature, whose mean errors reached 21%)."}, "notes": ["Perturbation theory here doesn't take r²SCAN with spin, so the electronic permittivity is HSE06's, on the same structure.", "r²SCAN can greatly overstate the polar distortion of a salt of Pb or Bi, and the frequencies and the static permittivity may then be well off.", "The indices and the reflectance, at normal incidence, hold well below the gap and above the vibrations, and the polarisability is by Clausius and Mossotti's relation. A single permittivity is a mean over directions, and the single index and the reflectance follow from the mean electronic permittivity. The principal indices are listed lowest first, and the birefringence is their spread.", "Tensors have x along a and y in the plane of a and b, and a Born tensor is that of the atom at its site's listed position, with a row for each direction of the field. An element's sites are numbered in the structure's order.", "The listed frequencies are harmonic, at Γ and transverse, with each degenerate set given once. Stability away from Γ wasn't calculated.", "The static permittivity is for a cell that keeps its shape, so it leaves out any part from a piezoelectric strain.", "The values leave out spin–orbit coupling.", "The remaining notes are on the crystal's structure and ground state.", "In our tests on oxides of divalent Mn or Ni, the gap in r²SCAN with a U was mostly too narrow, by up to 1.8 eV.", "r²SCAN+U can choose the wrong magnetic order, or give one to a crystal that really has none."], "caution": "Some of these results are doubtful; see the notes after them.", "values": {"static_permittivity": 12.5, "electronic_permittivity": 4.85, "ionic_permittivity": 7.6, "refractive_index": 2.2, "principal_refractive_indices": [2.148, 2.229, 2.229], "birefringence": 0.081, "reflectance_below_the_gap": 0.141, "electronic_polarisability_Å3_per_formula_unit": 16.1, "static_permittivity_tensor": [[11.9, 0, 0], [0, 11.9, 0], [0, 0, 13.6]], "electronic_permittivity_tensor": [[4.97, 0, 0], [0, 4.97, 0], [0, 0, 4.61]], "born_charges_e": [{"site": "Y", "mean": 4.17, "tensor": [[4.26, -0.64, 0], [0.64, 4.26, 0], [0, 0, 4.01]]}, {"site": "Bi", "mean": 4.59, "tensor": [[4.6, 0.18, 0], [-0.18, 4.6, 0], [0, 0, 4.55]]}, {"site": "Ni1", "mean": 1.96, "tensor": [[1.82, 0.15, 0], [-0.15, 1.82, 0], [0, 0, 2.25]]}, {"site": "Ni2", "mean": 1.83, "tensor": [[1.97, -0.09, 0], [0.09, 1.97, 0], [0, 0, 1.56]]}, {"site": "O1", "mean": -2.06, "tensor": [[-2.15, 0.3, -0.56], [0.09, -2.03, -0.05], [-0.54, -0.07, -2.01]]}, {"site": "O2", "mean": -2.12, "tensor": [[-2.33, 0.21, -0.13], [0.15, -1.92, 0.46], [-0.18, 0.64, -2.12]]}], "infrared_active_frequencies_cm-1": [151, 174, 185, 204, 248, 258, 278, 295, 323, 365, 382, 422, 428, 475, 500, 548, 558, 600], "permittivity_that_each_adds": [0.0, 0.39, 0.92, 0.51, 0.01, 0.56, 0.11, 0.71, 1.13, 0.0, 1.07, 0.4, 1.14, 0.37, 0.11, 0.02, 0.15, 0.01], "other_optical_frequencies_cm-1": [], "highest_polar_longitudinal_frequency_cm-1": 615}, "structure": {"cell": {"a": 5.374, "c": 14.348}, "sites": [["Y", "3a", 0, 0, 0], ["Bi", "3a", 0, 0, 0.4895], ["Ni", "3a", 0, 0, 0.2853], ["Ni", "3a", 0, 0, 0.7881], ["O", "9b", 0.0151, 0.3148, 0.8824], ["O", "9b", 0.0247, 0.6285, 0.0532]], "relaxed_in": "r²SCAN+U (U = 2.4 eV on Ni)", "starting_structure": "a calculated one from the Alexandria database"}, "ground_state": {"method": "r²SCAN+U", "program": "dft", "energy_above_hull_meV_per_atom": 28, "magnetic_order": "ferrimagnetic"}, "notes_on_the_results": {"notes": ["Of the 7.60 that the ions add to the mean permittivity, 1.14 comes from the vibration at 428 cm⁻¹ (kinetic energy 93% O), 1.13 from that at 323 cm⁻¹ (87% O) and 1.07 from that at 382 cm⁻¹ (90% O). The lowest vibration that adds 0.1 or more is at 174 cm⁻¹ (44% Y, 34% Bi and 17% Ni), and adds 0.39. The polar vibrations' mean frequency, weighted by what each adds and taken over inverse squares, is 276 cm⁻¹.", "The lowest optical vibration's kinetic energy is 34% Y, 33% Ni and 30% Bi, and the highest one's 100% O.", "Where the gap without exact exchange is narrow or closed, as it is here, HSE06's electronic permittivity can be far off.", "For comparison, the crystal was relaxed again and calculated wholly in PBEsol, with a U of 6.2 eV on Ni. Its volume there is 0.3% smaller. Its gap on the k-mesh is then 1.18 eV. That gives a mean electronic permittivity of 5.67 and a static one of 13.6, with the lowest vibration at 148 cm⁻¹. That relaxation, and any run in PBEsol with phonons or Berry phases, count in this record's times, but not in its values.", "The remaining notes are on the crystal's structure and ground state.", "Its opposed Ni moments are equal, as in an antiferromagnet, and it counts as ferrimagnetic only because no symmetry relates their sites."]}, "run_times": {"this_property": ["r²SCAN+U finite-difference Γ-point phonons with their ground state (10 atoms, 6×6×6 k-mesh, spin-polarised): 2.5 min on 16 vCPUs (AMD EPYC).", "r²SCAN+U single point with Berry-phase polarisation (10 atoms, 7×7×7 k-mesh, spin-polarised): 33 s on 4 vCPUs (AMD EPYC).", "r²SCAN+U single point with Berry-phase polarisation, 20 runs (10 atoms, 7×7×7 k-mesh, spin-polarised): 21 to 41 s each on 16 vCPUs, summing to 8.5 min.", "HSE06 single point (10 atoms, 4×4×4 k-mesh, spin-polarised): 28 s on 16 vCPUs (AMD EPYC).", "HSE06 DFPT permittivity and Born charges with their ground state (10 atoms, 4×4×4 k-mesh, further k-points of its own for the field's response, spin-polarised): 3.4 min on 16 vCPUs (AMD EPYC).", "PBEsol+U single point, 2 runs (10 atoms, spin-polarised): 9 s (98 k-points) and 22 s (7×7×7 k-mesh) on 4 vCPUs (AMD EPYC).", "PBEsol+U relaxation (10 atoms, 98 k-points, spin-polarised, 6 steps): 18 s on 4 vCPUs (AMD EPYC).", "PBEsol+U single point with band energies (10 atoms, 7×7×7 k-mesh, bands at 92 k-points, spin-polarised): 13 s on 16 vCPUs (AMD EPYC).", "PBEsol+U single point with band energies, 2 runs (10 atoms, 7×7×7 k-mesh, spin-polarised): 26 s (bands at 18 k-points) and 26 s (bands at 15 k-points) on 4 vCPUs (AMD EPYC).", "PBEsol+U DFPT Γ-point phonons, permittivity and Born charges with their ground state (10 atoms, 6×6×6 k-mesh, further k-points of its own for the field's response, spin-polarised): 73 s on 16 vCPUs (AMD EPYC).", "Together these used 4.5 vCPU-hours."]}}